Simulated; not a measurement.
{"formula": "AgAuF5", "space_group": "C2/c", "property": "band gap", "method": {"name": "HSE06, without phonons or spin–orbit coupling, but for the values that name the coupling", "program": "dft", "known_error": "We have no test on such magnets, and in our tests on 44 magnetic insulators of 3d metals HSE06 missed the measured gap by 0.7 eV on average."}, "notes": ["Whether the gap is direct is judged in the zone of the magnetic cell, which is twice as large as the crystal's primitive cell and folds its bands.", "That is with the moments along c, and is only an estimate, since a magnet's band edges may be other states in the two methods.", "The remaining notes are on the crystal's structure and ground state.", "r²SCAN+rVV10 can choose the wrong magnetic order, or give one to a crystal that really has none."], "structure": {"cell": {"a": 6.434, "b": 7.357, "c": 7.851, "beta": 90.61}, "sites": [["Ag", "4a", 0, 0, 0], ["Au", "4e", 0, 0.4303, 0.25], ["F", "4e", 0, 0.9179, 0.25], ["F", "8f", 0.1362, 0.2423, 0.3814], ["F", "8f", 0.1432, 0.395, 0.8935]], "relaxed_in": "r²SCAN+rVV10", "starting_structure": "a calculated one from the Alexandria database"}, "values": {"band_gap_eV": 2.54, "gap_type": "indirect", "least_direct_gap_eV": 2.62, "band_gap_with_spin_orbit_eV": 2.5, "sizes_of_the_largest_moments_within_atomic_spheres_μB": {"Ag": 0.58}}, "ground_state": {"method": "r²SCAN+rVV10", "program": "dft", "energy_above_hull_meV_per_atom": 37, "band_gap_eV": 0.75, "band_gap_with_spin_orbit_eV": 0.71, "magnetic_order": "antiferromagnetic"}, "notes_on_the_results": {"notes": ["The gap with spin–orbit coupling is HSE06's, less the 0.04 eV that the coupling takes from the gap in r²SCAN+rVV10 on this structure.", "The remaining notes are on the crystal's structure and ground state.", "Another structure of this formula, one built by analogy with a form of CuAuF₅, in space group P-1, lies 30 meV per atom below the crystal."]}, "run_times": {"this_property": ["HSE06 single point with band energies (28 atoms, 24 k-points, bands at 6 k-points, spin-polarised): 1.8 min on 16 vCPUs (AMD EPYC)."]}}